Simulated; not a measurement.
{"formula": "Nb2Ni9Ga", "space_group": "P4/mmm", "property": "plasma frequency and Fermi velocity", "method": {"name": "r²SCAN", "program": "The DFT code and BoltzTraP2 26.3.1", "known_error": "In our tests on 28 metals, its plasma frequencies missed the measured ones by 13% in the median and were mostly too high, most of all in the magnets Fe and FeSn, at 1.7 and 2.6 times the measured."}, "notes": ["BoltzTraP2 interpolated the bands from 945 irreducible k-points. The sums over the Fermi surface are at 300 K, without spin–orbit coupling. The plasma frequency is Drude's, unscreened. All electrons are taken to have one mean free path λ, which isn't calculated. Correlations that make electrons heavier are left out."], "values": {"plasma_frequency_eV": 2.22, "rms_fermi_velocity_1e5_m_per_s": 1.83, "resistivity_times_mean_free_path_1e-16_ohm_m2": 20.6, "lowest_plasma_frequency_eV": 1.68, "highest_plasma_frequency_eV": 2.44, "resistivity_times_mean_free_path_along_best_axis_1e-16_ohm_m2": 16.5, "resistivity_times_mean_free_path_along_worst_axis_1e-16_ohm_m2": 41.0}, "structure": {"cell": {"a": 3.619, "c": 10.751}, "sites": [["Nb", "2g", 0, 0, 0.3262], ["Ni", "1c", 0.5, 0.5, 0], ["Ni", "2e", 0, 0.5, 0.5], ["Ni", "2h", 0.5, 0.5, 0.3326], ["Ni", "4i", 0, 0.5, 0.1629], ["Ga", "1a", 0, 0, 0]], "relaxed_in": "r²SCAN", "starting_structure": "a calculated one from the Alexandria database"}, "ground_state": {"method": "r²SCAN", "program": "dft", "energy_above_hull_meV_per_atom": 42, "magnetic_order": "none"}, "notes_on_the_results": {"notes": ["The plasma frequency is 2.44 eV in the ab plane and 1.68 along c, with a root mean square of 2.22. On their own k-mesh, these sums have 0.66 states per eV and atom at the Fermi level.", "The resistivity times λ is 16.5 × 10⁻¹⁶ Ω m² in the ab plane and 41.0 along c, with a harmonic mean of 20.6."]}, "run_times": {"this_property": ["r²SCAN single point with band energies (12 atoms, 324 k-points, bands at 60 k-points): 13 s on 4 vCPUs (AMD EPYC).", "r²SCAN single point with band energies, 7 runs (12 atoms, 324 k-points): from 10 s (bands at 156 k-points) to 34 s (bands at 320 k-points) on 16 vCPUs, summing to 2.3 min.", "BoltzTraP2, band interpolation and Boltzmann transport, 4 runs (12 atoms, 9 bands): from 4 s (60 irreducible k-points) to 11 s (945 irreducible k-points) on 4 vCPUs (AMD EPYC), summing to 25 s.", "Together these used 40 vCPU-minutes."]}}